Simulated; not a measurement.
{"title": "CH₂F₂ breaking its C–F bond, on bare GaN(10-10)", "sort": "an etchant's dissociation", "process": "chemical etching, by neutral molecules or atoms in a vacuum, with no ions, light or solvent", "equation": "the surface + CH₂F₂(g) → CH₂F (on 1 N) + F (on 1 Ga)", "notation": "A star marks an atom that is bound to the rest of the solid, a dot a dangling bond, and (g) one molecule or atom in the gas.", "surface": "bare GaN(10-10).", "molecules": ["CH₂F₂, difluoromethane"], "series": [{"series": "A molecule breaks one of its bonds on a bare surface (the surface: bare GaN(10-10))", "what_changes": "the etchant", "here": "CH₂F₂"}, {"series": "A molecule breaks one of its bonds on a bare surface (the etchant: CH₂F₂)", "what_changes": "the surface and its site", "here": "bare GaN(10-10)"}], "method": {"slab": "The slab was cut from the bulk crystal, with 4 bilayers and a bare, relaxed back. The lowest 2 are held. For this record DFT relaxed all but the 48 held atoms of the slab's 96 (Ga₄₈N₄₈), in a periodic cell of 10.85 by 10.35 Å at 118° (0.99 nm²) that is 25 Å high. The cell's sides and the held atoms' places were set beforehand, with our DFT code, another plane-wave PAW code.", "dft": "Plane-wave PAW DFT in VASP 6.6.1, with a cutoff of 500 eV, the Γ point alone, Gaussian smearing of 0.01 eV and a dipole correction. Each gas is one molecule in a box, at the same cutoff. The PAW datasets are VASP's C_GW_new, F_GW_new, Ga_d, H_GW and N_GW_new, whose projectors are applied in real space on slabs. Structures were converged on r²SCAN+rVV10's own forces, to 0.03 eV/Å unless a doubt says otherwise, by our optimiser, in which a learned potential only chooses the next point. Each energy is then a single point from a fresh start, with its total moment held at a whole number. Where a closed shell on a slab had orbitals that polarise easily, or a narrow gap, a start with opposed moments was tried too, and a triplet if that won, if the gap was narrow or, in r²SCAN+rVV10, if one atom had filled and empty levels close together. A molecule with a small gap was tried at other total moments. Other methods began from r²SCAN+rVV10's moments, and on a slab kept an open shell's total. The lowest state is given, and that search can miss a lower one. The values in HSE06-D3(BJ), rev-vdW-DF2 and RPBE are such single points on r²SCAN+rVV10's structures, and not those methods' own minima or saddles. RPBE has no dispersion term, so can put a state that dispersion binds, as it does a large adsorbed molecule, far too high. Short launches in RPBE start each run, seed its spins, and print the charges of r²SCAN+rVV10's orbitals, which they then hold still. Their energies and forces, of which VASP can warn, aren't used. HSE06's exact exchange is on VASP's coarser grid (PRECFOCK = Fast), which by an estimate puts about 1% of such cases off by 0.02 to 0.05 eV, or over 10% of a small value.", "search": "Paths were searched with the potential PET-MAD (PET-MAD-S 1.6, learned from r²SCAN without spin), with D3(BJ) added. From 3 choices of reacting atoms it relaxed 112 poses with the bonds half made, tried to climb from 19 of them to saddles, and drove the bonds from 10 other starts, and found 13 paths, repeats included. 2 of the lowest paths were then tried in DFT. The record gives one that runs downhill from the gas if there is one, and otherwise the lowest, preferring those without side reactions. Each saddle has a negative curvature in DFT, and was followed down on both sides. A lower path, or another reaction altogether, may exist. Any barrier between the gas and the path's start wasn't searched for in DFT. Beside those counts, a second search from 40 new starts, with another learned potential, offered DFT no further path. The lowest product was sought from poses of the whole gas, and then by 211 relaxations in another learned potential, with the fragments set down at random sites or as in like cases' products. DFT relaxed 3 of the forms that those searches gave. The times that are listed leave out those searches' runs on the potentials.", "zero_point_terms": "They are harmonic, from the vibrations of 11 atoms at and around the reacting bonds, with all the others held. DFT's are from central differences of 0.03 Å, which soften the turning of an X–H, so that a free H₂'s or HF's reads up to about 200i cm⁻¹. "}, "known_errors": ["This sort of step hasn't been checked against measurements. Where 17 saddles from the same search were set against experiments, mostly for small molecules on silicon and metals, r²SCAN+rVV10's energy from the gas was off by 0.38 eV on average (70% of their mean size), and too low in 16. These checks, and any counts of repeated searches, are from calculations in our DFT code, another code. The quickest 26 of 28 steps that were searched afresh in both codes had the same sort of outcome, though in one a search found only a part of the path. Their r²SCAN+rVV10 barriers and other energies differed by a mean 0.018 eV (under 2%), and by at most 0.05 eV but for two reaction energies (0.13 and 0.28 eV), whose searches probably found different products. The other 2 weren't compared.", "In a random 44 steps with a whole barrier, a harder search from another seed moved that by a mean 0.04 eV (3%), and lowered no highest saddle by over 0.05 eV, but in two it found only a barrier 0.3 or 0.5 eV (5 or 48%) higher. Of eight with a partial or stray path, it lowered one by 1.05 eV (75% of those barriers' mean). Of 11 with no barrier, it gave a saddle in one. ", "Energies are electronic ones, extrapolated to no smearing, with no zero-point, thermal or entropy terms and no spin–orbit coupling. They hold for this slab and coverage, and the slab's size wasn't varied for this case.", "The usual search tries only some starts, at nearby pairs of sites, so for a dissociation it can miss a much easier route, such as an attack from another side or by a farther atom."], "reacting_bonds": {"mechanism_searched": "One C–F bond parts. The halves were drawn towards open atoms of the surface, but are free to end anywhere, or to part further.", "site_and_mechanism": "with F drawn to Ga and C to N", "bonds_to_break": ["F100–C97"], "pairs_that_the_search_drew_together": ["Ga85–F100", "N91–C97"]}, "outcome": "One saddle was found on the path. The lowest product found with no other bond of the gas parted is CH₂F (on 1 Ga and 1 N) + F (on 1 Ga).", "values": [{"quantity": "barrier"}, {"quantity": "saddle's energy from the gas"}, {"quantity": "reverse barrier"}, {"quantity": "largest rise"}, {"quantity": "adsorption energy", "definition": "The energy of the adsorbed complex less that of the reactants apart. It's negative where the gas binds, before it reacts. Only places near the reacting sites were searched.", "eV": {"r²SCAN+rVV10": -0.72, "HSE06-D3(BJ)": -0.58, "rev-vdW-DF2": -0.53, "RPBE": 0.04}, "agreement": "The slab's 3 methods with dispersion agree on the sign, and span 0.19 eV, or 26% of r²SCAN+rVV10's value. RPBE, without dispersion, has the opposite sign to r²SCAN+rVV10.", "zero_point_term_to_add_eV": {"r²SCAN+rVV10": 0.04}}, {"quantity": "reaction energy", "definition": "The energy of the path's end less that of the reactants apart. It's negative where the step releases energy. The product is the minimum in which this path ends, and may not be the lowest.", "eV": {"r²SCAN+rVV10": -2.71, "HSE06-D3(BJ)": -2.63, "rev-vdW-DF2": -2.46, "RPBE": -1.79}, "agreement": "The slab's 3 methods with dispersion agree on the sign, and span 0.25 eV, or 9% of r²SCAN+rVV10's value. RPBE, without dispersion, has the same sign as r²SCAN+rVV10.", "zero_point_term_to_add_eV": {"r²SCAN+rVV10": 0.04}}, {"quantity": "reaction energy to the lowest product found", "definition": "The energy of the same bond's splitting, to the lowest product of a separate search over sites and conformers, which a learned potential proposed and DFT relaxed. No path to that product was calculated. This case's series take this value. In it C97 is bonded to H98, H99, N91 and F101; F100 is bonded to Ga85.", "eV": {"r²SCAN+rVV10": -3.3, "HSE06-D3(BJ)": -3.12, "rev-vdW-DF2": -2.98, "RPBE": -2.26}, "agreement": "The slab's 3 methods with dispersion agree on the sign, and span 0.32 eV, or 10% of r²SCAN+rVV10's value. RPBE, without dispersion, has the same sign as r²SCAN+rVV10."}], "states": {"about": "All of these are r²SCAN+rVV10's, unless a key names another method. An atom's number is its place in the cell, and a bonded neighbour is any atom within about 1.3 times the sum of the covalent radii, which at a saddle can be a mere contact. Energies count from the surface before the step, with any arriving gas far away. An imaginary wavenumber is from DFT's curvature along a direction that the optimiser's model gave, so its size is roughly a lower limit. Stiff vibrations are the harmonic ones above 1300 cm⁻¹, of the atoms around the reacting bonds alone. A slab's gap and edges are those of the whole thin slab at its k-points, surface states and underside included, so they aren't the material's own. Where a molecule has no bound empty level, its LUMO is a state of its box. The dipole is the whole cell's, and is positive where its positive end is on top. Bader's charges are from VASP's smooth valence density, in basins that critic2 found, and in tests lay up to 0.23 e from those of our DFT code (about 6% of Si's, and 10% of H's). ", "in_order": [{"state": "the surface before the step", "is": "a minimum", "bonded_neighbours_Å": {"Ga85": "N91 1.81, N79 1.90, N81 1.90", "N91": "Ga85 1.81, Ga76 1.89, Ga74 1.89"}, "bader_charges_e": {"Ga85": 1.5, "N91": -1.53}, "gap_eV": {"r²SCAN+rVV10": 1.92, "HSE06-D3(BJ)": 2.82}, "band_edges_from_the_vacuum_eV": {"r²SCAN+rVV10": {"highest_filled": -5.88, "lowest_empty": -3.96}, "HSE06-D3(BJ)": {"highest_filled": -6.32, "lowest_empty": -3.5}}, "dipole_e_Å": -0.02}, {"state": "the arriving gas", "is": "a molecule of CH₂F₂", "lengths_Å": {"F100–C97": 1.36}, "stiff_vibrations_per_cm": [1437, 1518, 3028, 3103], "bonded_neighbours_Å": {"C97": "H98 1.09, H99 1.09, F100 1.36, F101 1.36", "F100": "C97 1.36"}, "bader_charges_e": {"C97": 1.16, "F100": -0.67}, "homo_lumo_gap_eV": {"r²SCAN+rVV10": 8.4, "HSE06-D3(BJ)": 9.16}}, {"state": "the adsorbed complex", "is": "a minimum off the path, the lowest that was found with the gas whole, which may lie at another site", "energy_eV": -0.72, "lengths_Å": {"F100–C97": 1.38, "F101–Ga87": 2.39, "F100–Ga85": 2.4}, "stiff_vibrations_per_cm": [1399, 1518, 3067, 3171], "bonded_neighbours_Å": {"Ga85": "N91 1.82, N81 1.91, N79 1.91", "Ga87": "N93 1.82, N81 1.91, N83 1.91", "C97": "H99 1.09, H98 1.09, F100 1.38, F101 1.38", "F100": "C97 1.38", "F101": "C97 1.38"}, "bader_charges_e": {"Ga85": 1.57, "Ga87": 1.57, "C97": 1.01, "sum over the atoms from the gas": -0.02}, "gap_eV": {"r²SCAN+rVV10": 1.95, "HSE06-D3(BJ)": 2.85}, "dipole_e_Å": 0.36}, {"state": "the path's start", "is": "a minimum", "energy_eV": -0.54, "lengths_Å": {"F100–C97": 1.42, "Ga85–F100": 2.21, "N91–C97": 3.05}}, {"state": "the saddle", "is": "a saddle", "lengths_Å": {"F100–C97": 2.11, "Ga85–F100": 1.85, "N91–C97": 2.45}, "imaginary_wavenumber_per_cm": 360, "stiff_vibrations_per_cm": [1468, 3098, 3298], "bonded_neighbours_Å": {"Ga85": "F100 1.85, N91 1.87, N79 1.92, N81 1.93", "N91": "Ga85 1.87, Ga76 1.89, Ga74 1.89", "C97": "H98 1.08, H99 1.09, F101 1.30", "F100": "Ga85 1.85"}, "bader_charges_e": {"Ga85": 1.72, "N91": -1.5, "C97": 0.74, "F100": -0.7, "sum over the atoms from the gas": -0.18}, "gap_eV": {"r²SCAN+rVV10": 1.46, "HSE06-D3(BJ)": 2.28}, "dipole_e_Å": 0.14}, {"state": "the path's end", "is": "a minimum", "energy_eV": -2.71, "lengths_Å": {"F100–C97": 2.93, "Ga85–F100": 1.78, "N91–C97": 1.45}, "stiff_vibrations_per_cm": [1400, 1493, 2833, 3069], "bonded_neighbours_Å": {"Ga85": "F100 1.78, N79 1.93, N81 1.93, N91 1.97", "N91": "C97 1.45, Ga76 1.97, Ga74 1.97, Ga85 1.97", "C97": "H99 1.09, H98 1.11, F101 1.39, N91 1.45", "F100": "Ga85 1.78"}, "bader_charges_e": {"Ga85": 1.75, "N91": -1.44, "C97": 0.91, "F100": -0.74, "sum over the atoms from the gas": -0.42}, "gap_eV": {"r²SCAN+rVV10": 2.01, "HSE06-D3(BJ)": 2.92}, "dipole_e_Å": -0.35}]}, "structures": {"about": "Positions in Å of the reacting groups and the atoms that hold them, with the vacuum along +z. The minima and saddles are r²SCAN+rVV10's. The slab is periodic in its plane, so two bonded atoms may be printed a cell apart.", "the path's start": "Ga74 -4.92 9.09 14.34; Ga76 -2.14 10.60 14.34; N79 -3.39 6.26 14.25; N81 -0.60 7.77 14.25; Ga85 -2.38 7.72 14.94; N91 -3.24 9.31 15.16; C97 -2.52 8.28 17.95; H98 -3.60 8.36 17.84; H99 -1.98 9.19 17.66; F100 -2.08 7.25 17.07; F101 -2.17 7.88 19.18", "the path's end": "Ga74 -4.97 9.07 14.30; Ga76 -2.10 10.62 14.25; N79 -3.39 6.28 14.27; N81 -0.63 7.77 14.24; Ga85 -2.30 7.58 15.19; N91 -3.24 9.32 15.19; C97 -3.39 9.82 16.54; H98 -3.64 10.90 16.55; H99 -2.50 9.66 17.15; F100 -1.99 7.28 16.91; F101 -4.45 9.20 17.18"}, "run_times": ["search for the step's paths with the learned potential PET-MAD and D3(BJ) (101 atoms): 1,533 s on 16 vCPUs (AMD EPYC).", "starts for a second search with the learned potential PET-MAD and D3(BJ) (101 atoms): 253 s on 8 vCPUs (AMD EPYC).", "searches for saddles and their ends with a learned potential, and not DFT (101 atoms): 32 s on one shared H100.", "r²SCAN+rVV10 relaxation in VASP, with the learned potential PET-MAD choosing the steps (96 atoms): 570 s on 16 vCPUs (AMD EPYC).", "r²SCAN+rVV10 single point in VASP, after a rough start in RPBE, 10 runs (96 to 101 atoms): 283 to 4,106 s each on 32 vCPUs (AMD EPYC, Intel Xeon).", "r²SCAN+rVV10 relaxation of a molecule in VASP, with the learned potential PET-MAD choosing the steps (5 atoms): 182 s on 8 vCPUs (AMD EPYC).", "r²SCAN+rVV10 single point of a molecule in VASP, after a rough start in RPBE (5 atoms): 83 s on 8 vCPUs (Intel Xeon).", "r²SCAN+rVV10 search for saddles and their ends in VASP, with the learned potential PET-MAD choosing the steps (101 atoms): 3,804 s on 32 vCPUs (AMD EPYC).", "r²SCAN+rVV10 relaxation in VASP, with the learned potential PET-MAD choosing the steps, 6 runs (101 atoms): 361 to 868 s each on 32 vCPUs (AMD EPYC, Intel Xeon).", "rev-vdW-DF2 single point in VASP, after a rough start in RPBE, 5 runs (96 to 101 atoms): 222 to 582 s each on 16 vCPUs (AMD EPYC, Intel Xeon).", "RPBE single point in VASP, after a rough start in RPBE, 5 runs (96 to 101 atoms): 179 to 433 s each on 16 vCPUs (AMD EPYC, Intel Xeon).", "HSE06-D3(BJ) single point in VASP, after a rough start in RPBE, 5 runs (96 to 101 atoms): 556 to 3,767 s each on 32 vCPUs (AMD EPYC, Intel Xeon).", "rev-vdW-DF2 single point of a molecule in VASP, after a rough start in RPBE (5 atoms): 37 s on 8 vCPUs (AMD EPYC).", "RPBE single point of a molecule in VASP, after a rough start in RPBE (5 atoms): 20 s on 8 vCPUs (AMD EPYC).", "HSE06-D3(BJ) single point of a molecule in VASP, after a rough start in RPBE (5 atoms): 31 s on 8 vCPUs (AMD EPYC).", "r²SCAN+rVV10 force constants by finite differences in VASP, 4 runs (96 to 101 atoms): 3,975 to 6,286 s each on 32 vCPUs (AMD EPYC).", "r²SCAN+rVV10 force constants by finite differences in VASP (5 atoms): 788 s on 8 vCPUs (AMD EPYC)."]}